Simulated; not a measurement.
{"capacitor": "A film of polar (Pca2₁) Hf₀.₅Zr₀.₅O₂ (001), 8 cation planes thick, at the polar bulk's lattice, between LaO-ended LaNiO₃(001) electrodes", "model": "It's a periodic stack at 0 K, which starts as one domain with abrupt, coherent interfaces, though the search may move their outermost anions. One slab of the electrode joins the film's top to the next image's bottom, which shorts the capacitor. The cell's area is 26.4 Å², each plane has 2 of the film's cations, and the electrodes are strained onto it. The alloy is one ordered arrangement, with the same composition in every layer, so its gap can differ from a random alloy's. Unless a change is named, the film starts stoichiometric, with each face ending in half of a plane of O, one for each outermost cation. Polarisation is counted from the cubic fluorite's, with every O kept between its two planes of cations.", "method": "Plane-wave PAW DFT in VASP 6.6.1 at 520 eV, with 6 irreducible k-points, Gaussian smearing of 0.15 eV and no spin. For each face the learned potential PET-MAD proposed structures, from a basin-hopping search of the registry and the outermost atoms' places, at one orientation of the electrode. Where it found several low ones, they were ranked by three DFT steps each, in a film of 6 cation planes whose middle was held as in the bulk. The whole stack's atoms and its third cell vector were then relaxed in r²SCAN+rVV10, with PET-MAD proposing the steps. Every other method is a single point on that structure. A barrier is the distance from the Fermi level to the film's band edge, extrapolated to its outermost cations along the straight line of the electrostatic potential at its middle's atoms, whose slope is the field. In a polar (001) fluorite that line is fitted with a tail from each face, which falls to 31% a plane, so its field is the one that the middle would have without the faces' distortions. r²SCAN+rVV10's edges are those of a crystal that repeats the film's middle, on a Γ-centred mesh and without spin–orbit coupling. Each other method's edges are those, moved by its difference from r²SCAN+rVV10 in the bulk. r²SCAN+rVV10, PBEsol, LDA and RPBE, whose gaps are too small, are each self-consistent in the whole stack. The values with HSE06's edges keep r²SCAN+rVV10's potential and Fermi level in the stack. Here HSE06 is also self-consistent in the whole stack, electrode included, on a coarser mesh of 2 irreducible k-points. Its difference from r²SCAN+rVV10 on that mesh is added to r²SCAN+rVV10's values on the usual one. A hybrid isn't reliable in metals, so neither HSE06 value is a reference for the other. As a second code, Quantum ESPRESSO 7.5 repeats PBEsol on the same structure and k-points, with PseudoDojo's norm-conserving pseudopotentials at 84 Ry.", "known_errors": "These ideal interfaces miss our marks against measured ones, which are rough, oxidised and full of defects. Our 52 barriers with HSE06's edges are a mean of 0.6 eV (28%) off, counting three that we couldn't calculate as wholly wrong, and their changes between electrodes 0.47 eV (94%), with 71% of signs right. In GaN the Fermi level always came out too near the valence band, by up to 1.2 eV. In our own tests, HSE06 in the whole stack differed from its edges alone by a mean of 0.15 eV, and by up to 0.7 (25%). An electrode twice as thick moved two stacks' barriers by up to 0.07 eV (3%), and Quantum ESPRESSO matched VASP's PBEsol barriers to a mean of 0.01 eV (under 1%). Faces of nearly the same energy can have very different barriers, and the search can miss a lower one. Between HfO₂, Hf₀.₅Zr₀.₅O₂ and ZrO₂ on one electrode, beyond the usual shift between those films, 30% of the barriers differed by over 0.25 eV (14% of their mean), and the worst by 2.5 eV, which can reverse the change on switching. So such a difference may come from the face that was found, and not from the film or electrode.", "doubts": ["The electrode is strained by up to 6.2%."], "the_film's_bulk": {"lattice": "stress-free", "atoms_in_its_cell": 12, "that_cell's_r²SCAN+rVV10_edges_A": [5.245, 5.035, 5.057], "angles_deg": [90.0, 90.0, 90.0], "gaps_eV": {"r²SCAN+rVV10": 4.59, "PBEsol": 4.03, "LDA": 3.97, "RPBE": 4.14, "TASK": 5.33, "HSE06": 5.75}, "the_polar_phase's_r²SCAN+rVV10_polarisation_across_the_film_uC_per_cm2": 54.7, "its_PBEsol_optical_permittivity": 5.22}, "the_electrodes": {"crystal": "cubic perovskite LaNiO₃", "face": "LaO-ended LaNiO₃(001)", "r²SCAN+rVV10_bulk_a_b_c_A": [3.795, 3.795, 3.795], "principal_strains_to_fit_the_film_percent": [-2.3, -6.2], "atomic_planes": 7, "atoms_in_its_first_plane": {"O": 2, "La": 2}}, "outcome_polarised_upwards": "It stays polar, with 96% of the bulk's polarisation across its middle.", "barriers_at_the_bottom_and_top_eV": {"HSE06's edges on r²SCAN+rVV10's line-up": {"for_electrons": [3.37, 3.0], "for_holes": [2.36, 2.73]}, "r²SCAN+rVV10": {"for_electrons": [2.95, 2.57], "for_holes": [1.62, 2.0]}, "PBEsol": {"for_electrons": [2.7, 2.35], "for_holes": [1.31, 1.65]}, "LDA": {"for_electrons": [2.69, 2.31], "for_holes": [1.26, 1.64]}, "RPBE": {"for_electrons": [2.74, 2.4], "for_holes": [1.38, 1.72]}, "HSE06 in the whole stack": {"for_electrons": [3.28, 2.51], "for_holes": [2.45, 3.22]}, "PBEsol in Quantum ESPRESSO": {"for_electrons": [2.7, 2.35], "for_holes": [1.32, 1.67]}}, "barriers_on_the_coarser_mesh_eV": {"r²SCAN+rVV10": {"for_electrons": [2.97, 2.58], "for_holes": [1.6, 2.0]}, "HSE06": {"for_electrons": [3.3, 2.51], "for_holes": [2.43, 3.22]}}, "notes_on_the_results": {"doubts": ["In this stack, the bottom electrode's plane 1, counted from the film, rearranged, with atoms 0.5 Å (rms) from its crystal's sites.", "In this stack, the top electrode's plane 1, counted from the film, rearranged, with atoms 1.2 Å (rms) from its crystal's sites."]}, "run_times": ["search for an interface's structure with the learned potential PET-MAD, 2 runs (58 atoms): 321 to 525 s each on 32 vCPUs (Intel Xeon).", "first relaxation of a capacitor with the learned potential PET-MAD, 7 runs (70 to 82 atoms): 19 to 23 s each on 8 vCPUs (AMD EPYC).", "PBEsol single points of a capacitor, and of a crystal that repeats its film's middle, in Quantum ESPRESSO (82 atoms): 1,948 s on 32 vCPUs (Intel Xeon)."]}